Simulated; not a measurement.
{"formula": "Hf2GeSb", "space_group": "P6_3/mmc", "property": "electric field gradients and quadrupole couplings", "method": {"name": "r²SCAN", "program": "dft", "known_error": "In our tests on 74 crystals, 83 quadrupole couplings of various elements lay typically 10% from the measured ones, and within 25% four times in five, though small ones can be far off."}, "notes": ["The gradients are for atoms at rest. Vzz is the tensor's principal value of largest size. A coupling is the size of eQVzz/h, for the isotope's tabulated quadrupole moment Q (Stone, IAEA, INDC(NDS)-0833, 2021).", "Spin–orbit coupling is left out, which can move the gradients at and beside Hf and Sb. In our tests it moved some heavy elements' by next to nothing, and Bi's in Bi₂Se₃ by over half."], "caution": "Some of these results are doubtful; see the notes after them.", "values": {"sites": {"Hf": {"Vzz_1e21_V_per_m2": -7.24, "asymmetry": 0.0, "isotope": "177Hf", "quadrupole_coupling_size_MHz": 590, "highest_NQR_line_MHz": 126}, "Ge": {"Vzz_1e21_V_per_m2": 2.22, "asymmetry": 0.0, "isotope": "73Ge", "quadrupole_coupling_size_MHz": 10.5, "highest_NQR_line_MHz": 1.76}, "Sb": {"Vzz_1e21_V_per_m2": -2.51, "asymmetry": 0.0, "Vzz_axis": "along c", "isotope": "121Sb", "quadrupole_coupling_size_MHz": 32.9, "highest_NQR_line_MHz": 9.87}}}, "structure": {"cell": {"a": 3.924, "c": 13.189}, "sites": [["Hf", "4f", "1/3", "2/3", 0.6099], ["Ge", "2a", 0, 0, 0], ["Sb", "2c", "1/3", "2/3", 0.25]], "relaxed_in": "r²SCAN", "starting_structure": "a guess, made by putting other elements into another crystal's structure, and relaxing or resizing it with learned potentials"}, "ground_state": {"method": "r²SCAN", "program": "dft", "energy_above_hull_meV_per_atom": 0, "magnetic_order": "none"}, "notes_on_the_results": {"notes": ["By Löwdin's projections, Sb's p orbital along the axis of Vzz holds 1.27 electrons, and the two across it 1.23 each on average. These counts move charge from anions to cations, so they compare only between sites with like neighbours, and to about 0.03 electron. In our tests an imbalance of under 0.2 electron followed the gradient poorly.", "At Hf and Ge, a coarser mesh of k-points may change the gradient by up to a quarter, or by 0.04 × 10²¹ V/m² where it is small."]}, "run_times": {"this_property": ["r²SCAN single point with electric field gradients (8 atoms, 3,087 k-points): 15 s on 16 vCPUs (AMD EPYC).", "r²SCAN single point with electric field gradients (8 atoms, 1,280 k-points): 25 s on 4 vCPUs (AMD EPYC).", "r²SCAN single point (8 atoms, 676 k-points): 29 s on 4 vCPUs (AMD EPYC).", "Together these used 7.6 vCPU-minutes."]}}